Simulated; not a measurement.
{"formula": "K2MoCl2F4", "space_group": "C2/m", "property": "orbital make-up of the electronic states", "method": {"name": "r²SCAN+U (U = 2.7 eV on Mo), with Löwdin's projections of the states", "program": "our DFT code", "known_error": "In our tests on eleven compounds of Cr to Ni, VASP's U, which acts on other orbitals than our DFT code's, gave the d states 1 to 9 points more of the valence edge, in one made the lowest empty state another band's, and moved the d states' centre up by up to 0.4 eV and the anion's p down by up to 0.6 in the five where those were compared, while another choice of orbitals often changes a share by 10 to 60% of itself."}, "notes": ["Our DFT code projects the states on free atoms' orbitals, made orthogonal by Löwdin's method, and our own script averages over energy, so counts and shares are approximate.", "A shell's centre is the mean energy of the middle 80% of its filled states, over all its element's atoms, and its marks are the means around their 10% and 90% points. Its count includes its share of the bonds, so a formally empty shell has one too.", "What a shell has below the lowest energy that is counted, as in the 2s bands of N, O and F, is left out, so its count can be short.", "Energies are from the valence-band top, and states are counted down to −12 eV, or −17 for K 3p. A shell may have gaps between its marks, so its centre is a mean and needn't be a level. Weight in a distant band can pull a mark far out, and the centre too.", "The U lowers the filled states of the shell that it acts on and raises the empty ones, so these figures depend on its size.", "The shares of the highest filled and the lowest empty state are means over any states that are degenerate with them. Those within 0.3 eV can differ, since a flatter band nearby can outweigh that state.", "The rest of the states lies in shells that aren't named, such as most elements' outer s, or in no orbital, as between the atoms. Most metals' empty p shells aren't projected on, so their neighbours' counts and shares take in part of that weight.", "The remaining notes are on the crystal's structure and ground state.", "The gap in r²SCAN+U may be too narrow, but a U on Mo or W can also open a gap in a crystal that is really a metal.", "r²SCAN+U can choose the wrong magnetic order, or give one to a crystal that really has none."], "caution": "The crystal's structure or ground state is in some doubt; see the notes after the results.", "values": {"filled_shells": {"K 3p": {"electrons_per_atom": 6.0, "centre_eV": -11.85, "lower_mark_eV": -11.9, "upper_mark_eV": -11.8}, "Mo 4d": {"electrons_per_atom": 3.6, "centre_eV": -3.63, "lower_mark_eV": -5.7, "upper_mark_eV": -0.1}, "Cl 3p": {"electrons_per_atom": 5.6, "centre_eV": -1.85, "lower_mark_eV": -3.6, "upper_mark_eV": -1.1}, "F 2p": {"electrons_per_atom": 5.6, "centre_eV": -4.11, "lower_mark_eV": -5.5, "upper_mark_eV": -2.8}}, "shares_within_0.3_eV_of_the_valence_band_top_percent": {"Mo 4d": 47, "Cl 3p": 32, "F 2p": 18, "the rest": 3}, "shares_within_0.3_eV_of_the_conduction_band_bottom_percent": {"Mo 4d": 74, "F 2p": 22, "the rest": 4}, "shares_of_the_highest_filled_state_percent": {"Mo 4d": 44, "Cl 3p": 37, "F 2p": 16, "the rest": 2}, "shares_of_the_lowest_empty_state_percent": {"Mo 4d": 73, "F 2p": 22, "the rest": 5}, "other_spins_edge_below_the_valence_band_top_eV": 1.3, "other_spins_edge_above_the_conduction_band_bottom_eV": 1.06, "top_and_bottom_have_opposite_spins": false}, "structure": {"cell": {"a": 11.187, "b": 5.874, "c": 7.429, "beta": 110.65}, "sites": [["K", "4i", 0.2559, 0, 0.7833], ["Mo", "2a", 0, 0, 0], ["Cl", "4i", 0.1588, 0, 0.3254], ["F", "8j", 0.0993, 0.2307, 0.9295]], "relaxed_in": "r²SCAN+U (U = 2.7 eV on Mo)", "starting_structure": "a calculated one, made by putting other elements into a structure from the Materials Project or the Crystallography Open Database and relaxing it with the learned potential PET-OMat"}, "ground_state": {"method": "r²SCAN+U", "program": "our DFT code", "energy_above_hull_meV_per_atom": 0, "magnetic_order": "ferromagnetic", "kind_of_order_is_decided_in_this_method": false}, "notes_on_the_results": {"notes": ["The highest energy at which K 3p holds most of the states is −11.78 eV, and the next band begins 5.65 eV above that.", "The remaining notes are on the crystal's structure and ground state.", "The crystal's relaxation moved far from the starting structure.", "The magnetic order is undecided, since the lowest states are too close to rank with confidence.", "The gap depends on the order: in r²SCAN+U and on the same k-points, another state, with opposed spins and no net moment, has a gap that is 0.06 eV wider.", "The electrons with a U may settle in several states, and this is the lowest that a search found in this cell."]}, "run_times": {"this_property": ["Our DFT code, r²SCAN+U single point with density of states (9 atoms, 100 k-points, 968-point k-mesh for the density of states, spin-polarised): 73 s on 16 vCPUs (Intel Xeon)."]}}